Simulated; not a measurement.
{"formula": "K2Sn2O3", "space_group": "R-3m", "property": "electronic permittivity and Born charges", "method": {"name": "HSE06 perturbation theory, with the ions held, on the structure from r²SCAN", "program": "dft", "known_error": "In our tests of HSE06 on 19 crystals without moments, the electronic permittivity was typically 2% from the measured one, and at worst 35% too low."}, "notes": ["The indices and the reflectance, at normal incidence, hold well below the gap and above the vibrations, and the polarisability is by Clausius and Mossotti's relation. A single permittivity is a mean over directions, and the single index and the reflectance follow from the mean electronic permittivity. The principal indices are listed lowest first, and the birefringence is their spread.", "Tensors have x along a and y in the plane of a and b, and a Born tensor is that of the atom at its site's listed position, with a row for each direction of the field. An element's sites are numbered in the structure's order.", "The values leave out spin–orbit coupling.", "The remaining notes are on the crystal's structure and ground state.", "The gap in r²SCAN is typically 20 to 30% too narrow, by our tests.", "With spin–orbit coupling a gap in r²SCAN is usually too narrow, so it needn't be nearer the real one than the gap without."], "caution": "Some of these results are doubtful; see the notes after them.", "values": {"electronic_permittivity": 4.38, "refractive_index": 2.09, "principal_refractive_indices": [1.977, 2.148, 2.148], "birefringence": 0.171, "reflectance_below_the_gap": 0.125, "electronic_polarisability_Å3_per_formula_unit": 18.8, "electronic_permittivity_tensor": [[4.61, 0, 0], [0, 4.61, 0], [0, 0, 3.91]], "born_charges_e": [{"site": "K1", "mean": 1.25, "tensor": [[1.21, 0, 0], [0, 1.21, 0], [0, 0, 1.33]]}, {"site": "K2", "mean": 1.14, "tensor": [[1.25, 0, 0], [0, 1.25, 0], [0, 0, 0.91]]}, {"site": "Sn", "mean": 2.35, "tensor": [[2.57, 0, 0], [0, 2.57, 0], [0, 0, 1.9]]}, {"site": "O", "mean": -2.36, "tensor": [[-1.05, 0, 0], [0, -4.01, -2.24], [0, -1.0, -2.02]]}]}, "structure": {"cell": {"a": 6.014, "c": 14.265}, "sites": [["K", "3a", 0, 0, 0], ["K", "3b", 0, 0, 0.5], ["Sn", "6c", 0, 0, 0.2416], ["O", "9d", 0.5, 0, 0.5]], "relaxed_in": "r²SCAN", "starting_structure": "a measured one from the Crystallography Open Database"}, "ground_state": {"method": "r²SCAN", "program": "dft", "energy_above_hull_meV_per_atom": 5, "magnetic_order": "none"}, "notes_on_the_results": {"notes": ["Where the gap without exact exchange is narrow or closed, as it is here, HSE06's electronic permittivity can be far off.", "The structure's stability wasn't tested in HSE06. In r²SCAN a vibration at Γ is imaginary, at 47i cm⁻¹.", "The remaining notes are on the crystal's structure and ground state.", "The crystal lies 5 meV per atom above another structure of this formula, one from the Materials Project in space group I2_13."]}, "run_times": {"this_property": ["HSE06 single point (7 atoms, 4×4×4 k-mesh): 6 s on 16 vCPUs (AMD EPYC).", "HSE06 DFPT permittivity and Born charges with their ground state (7 atoms, 4×4×4 k-mesh, 8×8×8 k-mesh for the field's response in a reduced basis, 10×10×10 k-mesh for the sum of the electric susceptibility, 2×2×2 k-mesh for the exact exchange in that response): 4.2 min on 16 vCPUs (AMD EPYC).", "Together these used 68 vCPU-minutes."]}}